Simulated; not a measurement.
{"formula": "Ca3Rh3Ge8", "space_group": "C2/m", "property": "orbital make-up of the electronic states", "method": {"name": "r²SCAN, with Löwdin's projections of the states", "program": "our DFT code", "known_error": "In our tests on 61 crystals, our DFT code and VASP agreed within 0.05 eV on a centre and 1 point on a share nine times in ten, but another choice of orbitals often changes a share by 10 to 60% of itself, and typically moves a centre by 0.1 eV, or by 0.3 for an early metal's d and 0.7 for a metal's p."}, "notes": ["Our DFT code projects the states on free atoms' orbitals, made orthogonal by Löwdin's method, and our own script averages over energy, so counts and shares are approximate.", "A shell's centre is the mean energy of the middle 80% of its filled states, over all its element's atoms, and its marks are the means around their 10% and 90% points. Its count includes its share of the bonds, so a formally empty shell has one too.", "Energies are from the Fermi level, and states are counted down to −12 eV, or −17 for Ge 4s and Ge 4p. A shell may have gaps between its marks, so its centre is a mean and needn't be a level. Weight in a distant band can pull a mark far out, and the centre too.", "Densities of states are of both spins, and are converged to about 5%, except beside narrow peaks and in dips. Those at the Fermi level are averaged over about 0.1 eV, so beside a steep edge they take in its tail.", "The rest of the states lies in shells that aren't named, such as most elements' outer s, or in no orbital, as between the atoms. Most metals' empty p shells aren't projected on, so their neighbours' counts and shares take in part of that weight.", "The empty d shell of Ca is projected on for the shares, and not for the counts.", "The d shell of Ca is wide enough to take in part of the neighbours' states, so its weight at the Fermi level can be too high."], "structure": {"cell": {"a": 15.793, "b": 4.358, "c": 8.571, "beta": 117.99}, "sites": [["Ca", "2a", 0, 0, 0], ["Ca", "4i", 0.287, 0, 0.3256], ["Rh", "2c", 0, 0, 0.5], ["Rh", "4i", 0.3213, 0, 0.9915], ["Ge", "4i", 0.1245, 0, 0.4037], ["Ge", "4i", 0.1456, 0, 0.8519], ["Ge", "4i", 0.3614, 0, 0.7446], ["Ge", "4i", 0.481, 0, 0.3006]], "relaxed_in": "r²SCAN", "starting_structure": "a calculated one from the Alexandria database"}, "values": {"filled_shells": {"Rh 4d": {"electrons_per_atom": 8.4, "centre_eV": -3.03, "lower_mark_eV": -5.1, "upper_mark_eV": -1.3}, "Ge 4s": {"electrons_per_atom": 1.5, "centre_eV": -8.76, "lower_mark_eV": -11.6, "upper_mark_eV": -2.8}, "Ge 4p": {"electrons_per_atom": 2.9, "centre_eV": -3.62, "lower_mark_eV": -8.0, "upper_mark_eV": -0.9}}, "states_at_the_fermi_level_per_eV_per_atom": 0.37, "mean_states_per_eV_per_atom_in_ranges_from_the_fermi_level": {"−1.5 to 0 eV": 0.4, "−0.3 to 0 eV": 0.3, "0 to 0.3 eV": 0.4, "0 to 1.5 eV": 0.43}, "shares_at_the_fermi_level_percent": {"Ge 4p": 46, "Rh 4d": 25, "Ca 3d": 13, "Ge 4s": 11, "the rest": 5}, "states_at_the_fermi_level_per_eV_per_atom_of_its_element": {"Ca 3d": 0.22, "Rh 4d": 0.44, "Ge 4s": 0.072, "Ge 4p": 0.3}}, "ground_state": {"method": "r²SCAN", "program": "our DFT code", "energy_above_hull_meV_per_atom": 144, "magnetic_order": "none"}, "notes_on_the_results": {"notes": ["Within 1.5 eV of the Fermi level the density of states, per eV and atom and averaged over about 0.1 eV, is highest (0.54) at the lower end of that range. Within 1.5 eV of the Fermi level it is lowest (0.27) at −0.25 eV."]}, "run_times": {"this_property": ["Our DFT code, r²SCAN single point with density of states, 2 runs (14 atoms, 405 k-points, 2,304-point k-mesh for the density of states): 2.2 to 4.6 min each on 16 vCPUs (Intel Xeon).", "Of these, the runs added for the analysis of the shells (methods run: r²SCAN) used 35 vCPU-minutes.", "Of these, the runs added for the analysis of the Fermi level (methods run: r²SCAN) used 74 vCPU-minutes.", "A calculation may also rest on runs that weren't added for it."]}}